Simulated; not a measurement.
{"formula": "C3H11IN2", "space_group": "P2_1/c", "property": "effective masses", "method": {"name": "r²SCAN+rVV10 without spin–orbit coupling or phonons, as the bare bands' conductivity masses, averaged over each edge's carriers at 300 K", "program": "The DFT code and BoltzTraP2 26.3.1"}, "notes": ["A carrier's mass is the harmonic mean over directions.", "The distance to the next band is the least at one k-point, among the states within 0.1 eV of the edge.", "Spin–orbit coupling on its heavy atoms can change the masses markedly.", "Values are capped at 50 mₑ. A heavier mass is only rough, and the interpolation's noise can make it far too light.", "Coordinates of k are in the reciprocal axes of the conventional cell.", "The remaining notes are on the crystal's structure and ground state.", "In a crystal of molecules, the gap in r²SCAN+rVV10 was typically 35 to 45% narrower than by G₀W₀ in our tests.", "With spin–orbit coupling a gap in r²SCAN+rVV10 is usually too narrow, so it needn't be nearer the real one than the gap without."], "caution": "Some of these results are doubtful; see the notes after them.", "values": {"electron_mass_mₑ": 2.1, "electron_masses_by_direction_mₑ": {"along b": 1.4, "at 2° from a": 1.5, "at 2° from the normal to the ab plane": 19}, "electron_density_of_states_mass_mₑ": 4.4, "effective_density_of_conduction_states_at_300_K_per_cm3": 2.3e+20, "conduction_bottom_at": "zone-boundary point k = (0, 0.5, 0.5)", "distance_to_the_next_conduction_band_eV": 0.0, "hole_mass_mₑ": 4.1, "hole_masses_by_direction_mₑ": {"along a": 1.4, "normal to the ab plane": 43, "along b": "over 50"}, "hole_density_of_states_mass_mₑ": 10, "effective_density_of_valence_states_at_300_K_per_cm3": 7.9e+20, "valence_top_at": "near k = (0.02, 0.06, −0.44)", "distance_to_the_next_valence_band_eV": 0.0}, "structure": {"cell": {"a": 4.805, "b": 10.116, "c": 14.264, "beta": 104.49}, "sites": [["C", "4e", 0.0075, 0.1768, 0.1527], ["C", "4e", 0.1681, 0.2012, 0.6339], ["C", "4e", 0.1679, 0.0518, 0.1393], ["H", "4e", 0.02, 0.6796, 0.2733], ["H", "4e", 0.0268, 0.5704, 0.7861], ["H", "4e", 0.1064, -0.003, 0.6265], ["H", "4e", 0.1176, 0.6485, 0.6489], ["H", "4e", 0.1846, 0.0695, 0.8747], ["H", "4e", 0.1952, 0.5824, 0.9087], ["H", "4e", 0.1894, 0.0467, 0.0644], ["H", "4e", 0.2064, 0.6758, 0.3977], ["H", "4e", 0.2076, 0.2033, 0.5618], ["H", "4e", 0.3737, 0.1926, 0.688], ["H", "4e", 0.3853, 0.0551, 0.1871], ["N", "4e", 0, 0.5803, 0.8586], ["N", "4e", 0.0222, 0.5645, 0.6659], ["I", "4e", 0.4599, 0.6747, 0.0943]], "relaxed_in": "r²SCAN+rVV10", "starting_structure": "a measured one from the Crystallography Open Database"}, "ground_state": {"method": "r²SCAN+rVV10", "program": "dft", "energy_above_hull_meV_per_atom": 58, "magnetic_order": "none"}, "notes_on_the_results": {"notes": ["Two bands meet at the conduction bottom, to within 5 meV.", "Holes, whose edge lies at a point near k = (0.02, 0.06, −0.44): 1.43 mₑ along a, 43.4 normal to the ab plane and 56 along b, with a harmonic mean of 4.05. Their density-of-states mass, with all bands and valleys, is 9.96 mₑ. At the edge's own wavevector, the next band lies 0.01 eV lower. Among the states within 0.1 eV of the edge, that vertical distance falls to zero.", "With spin–orbit coupling the valence top is at Γ, so the holes' masses may differ from these.", "The remaining notes are on the crystal's structure and ground state.", "Its volume ends 6% smaller than in the measured structure from which it began. The calculation leaves out thermal and zero-point expansion."], "on_the_method": {"known_error": "We have no test on crystals of molecules or on bands as narrow as its holes', whose masses depend strongly on the functional, and whose real carriers often hop as small polarons."}}, "run_times": {"this_property": ["r²SCAN+rVV10 single point with band energies, 7 runs (68 atoms, 16 k-points): from 9 s (bands at 2 k-points) to 87 s (bands at 320 k-points) on 16 vCPUs, summing to 4.6 min.", "BoltzTraP2, band interpolation and Boltzmann transport (68 atoms, 14 bands, 474 irreducible k-points): 14 s on 4 vCPUs (AMD EPYC).", "Together these used 74 vCPU-minutes."]}}